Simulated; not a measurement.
{"formula": "Nb5B2S2", "space_group": "Cmce", "property": "Bader charges", "method": {"name": "r²SCAN, with Bader's analysis of the density", "program": "our DFT code", "known_error": "In our tests on over 100 crystals, our DFT code's and VASP's mean charges of an element differed by 0.01 e in the median, and by about 0.3 e at most, in perchlorates, where our DFT code's match a calculation with all the electrons."}, "notes": ["Sites are numbered by element in the order of the structure's list, and are given only where an element's atoms differ by 0.05 e or more.", "A Bader charge is not an oxidation state: in a salt it's usually smaller, and in an alloy it also counts how the atoms share the space.", "Our own script averages the atoms' charges, and gives any maximum of the density on a bond between two like atoms of a non-metal or metalloid to those atoms.", "Electrons between the atoms, as in an electride, count as an atom's unless the density has a maximum there."], "values": {"mean_charges_e": {"Nb": 1.07, "B": -1.31, "S": -1.37}, "charges_of_unlike_sites_e": {"Nb1": 0.82, "Nb2": 1.14}, "mean_basin_volumes_Å3": {"Nb": 13.5, "B": 11.0, "S": 17.9}}, "structure": {"cell": {"a": 12.896, "b": 6.25, "c": 6.231}, "sites": [["Nb", "4a", 0, 0, 0], ["Nb", "16g", 0.1235, 0.1719, 0.3272], ["B", "8f", 0, 0.1078, 0.6089], ["S", "8d", 0.2086, 0, 0]], "relaxed_in": "r²SCAN", "starting_structure": "a calculated one from the Alexandria database"}, "ground_state": {"method": "r²SCAN", "program": "our DFT code", "energy_above_hull_meV_per_atom": 98, "magnetic_order": "none"}, "run_times": {"this_property": ["Our DFT code, r²SCAN single point with Bader charges (18 atoms, 360 k-points): 11 s on 16 vCPUs (AMD EPYC)."]}}